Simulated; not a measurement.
{"material": "amorphous As₄₆Te₅₄", "nominal_atomic_percent": {"As": 46.0, "Te": 54.0}, "how_its_cells_were_made": "A learned potential (a NEP) cooled 6 melts of about 100 atoms (starting temperature 1200 K) at 0.7 K/ps, under 0.3 GPa, and another, PET-MAD, annealed them. VASP, in r²SCAN+rVV10 without spin, then relaxed each glass's atoms and volume at 0 K. The melts were cooled under a load, which was chosen to bring six trial glasses near their measured densities. So fast a quench leaves more disorder than a real glass has, and the composition may really crystallise or unmix.", "cell": "Number 2 of 6. One cell's values scatter about the glass's.", "atoms_in_the_cell": {"As": 46, "Te": 54}, "structure": {"method": "A learned potential's quench, last relaxed in r²SCAN+rVV10 by our DFT code.", "cubic_cell_side_angstrom": 14.592, "positions_angstrom": {"As": [[7.46, 9.55, 10.51], [5.18, 6.88, 8.98], [14.58, 13.45, 13.66], [9.79, 11.72, 2.81], [0.44, 2.11, 1.22], [1.3, 0.95, 13.79], [1.42, 12.49, 11.83], [5.49, 2.97, 6.74], [5.11, 3.27, 4.29], [0.46, 7.18, 11.24], [13.84, 10.63, 7.48], [1.45, 12.09, 4.13], [9.2, 13.33, 14.13], [8.72, 7.4, 10.9], [10.06, 11.34, 9.18], [0.77, 7.56, 6.7], [0.37, 9.56, 9.49], [12.2, 8.26, 8.86], [12.08, 3.79, 12.33], [8.44, 2.94, 8.46], [1.85, 5.44, 0.71], [12.92, 3.17, 7.4], [9.6, 4.37, 1.83], [5.45, 3.3, 13.0], [3.99, 0.03, 10.98], [11.11, 12.84, 1.06], [9.19, 8.18, 0.92], [3.68, 14.53, 6.82], [2.83, 10.11, 4.43], [3.7, 9.95, 2.06], [5.51, 0.84, 3.88], [12.37, 8.16, 5.21], [3.29, 2.24, 7.65], [6.05, 0.54, 6.31], [0.71, 6.7, 4.14], [4.85, 1.86, 9.57], [12.0, 10.78, 14.58], [14.19, 10.84, 11.47], [10.39, 3.64, 9.88], [7.38, 14.04, 8.92], [3.1, 0.17, 0.77], [3.13, 0.26, 4.38], [11.75, 1.75, 9.05], [11.39, 9.08, 1.73], [3.67, 7.92, 10.67], [13.09, 6.66, 7.12]], "Te": [[4.31, 12.88, 14.02], [11.39, 11.95, 4.91], [13.9, 4.56, 4.04], [14.42, 4.35, 9.2], [6.52, 1.02, 12.4], [9.16, 4.72, 6.57], [5.63, 11.77, 1.95], [14.22, 10.78, 2.75], [1.86, 11.54, 0.92], [0.7, 7.82, 1.61], [10.35, 9.64, 6.0], [6.4, 9.05, 8.22], [13.65, 1.9, 11.14], [10.55, 2.0, 1.05], [9.74, 1.07, 7.0], [2.5, 2.8, 4.16], [11.14, 6.07, 4.05], [7.07, 3.7, 1.42], [3.28, 6.3, 3.52], [4.43, 6.47, 6.1], [9.77, 7.23, 8.5], [1.09, 9.16, 12.93], [4.0, 2.66, 0.57], [8.48, 13.84, 3.63], [5.31, 12.66, 9.8], [14.06, 0.0, 2.34], [12.43, 14.29, 12.44], [8.19, 12.06, 7.38], [8.6, 7.3, 3.33], [9.33, 13.41, 10.65], [6.01, 6.31, 1.48], [7.61, 0.18, 1.1], [1.41, 14.19, 9.86], [12.59, 1.04, 4.43], [3.98, 6.39, 14.09], [1.15, 12.29, 6.78], [9.91, 5.93, 14.23], [4.72, 11.42, 5.72], [9.8, 2.52, 12.23], [8.8, 2.56, 4.74], [14.3, 1.05, 6.64], [2.92, 9.86, 9.04], [5.46, 9.18, 12.16], [10.23, 10.2, 12.72], [12.68, 7.08, 0.61], [12.37, 12.5, 8.6], [0.7, 5.04, 12.98], [3.6, 3.58, 11.07], [12.84, 3.49, 0.29], [6.93, 5.56, 10.44], [7.98, 10.99, 14.23], [6.64, 10.12, 4.21], [12.43, 7.34, 11.29], [2.02, 5.38, 7.39]]}}, "density": {"method": "The volume that VASP's r²SCAN+rVV10 gave after the learned potential's quench.", "known_error": "It was about 4% under the measured density in 32 chalcogenide glasses and films.", "g_per_cm3": 5.52}, "thermal_conductivity": {"method": "Calculated by the harmonic theory of Allen and Feldman, in r²SCAN+rVV10 without spin, by our plane-wave PAW DFT code. That relaxed the cell's atoms again at its volume, to 0.003 eV/Å, and found its force constants by perturbation theory, at 300 eV and Γ. They were interpolated to 4×4×4 wavevectors. The long-ranged forces of the Born charges are left out in this cell, where the filled and empty levels at that k-point, which may be a defect's, lie within 0.5 eV, and the levels there are smeared by 0.05 eV. A mode's diffusivity sums its couplings to the others by the heat flux, and we gave that sum's delta function a Gaussian's standard deviation of 0.31 meV, which is four spacings of the lower half of the modes. The modes have Bose–Einstein statistics, and the structure is frozen at every temperature. Anharmonicity, the long free paths of sound waves, any electrons' heat and a film's interfaces are left out.", "known_error": "It usually reads low, and it failed its check on changes. For about 35 chalcogenide glasses and films at room temperature, it gave a median of about 0.75 of the measured value, and 0.6 to 1.15 for eight in ten. Most bulk selenides read about 0.7, as did Ge₂Sb₂Te₅, the best-measured film, while one laboratory's films and two Te-rich glasses mostly read high. It followed the changes among bulk Ge–Ga–Se glasses, but among like tellurides it did worse than assuming none. Other temperatures are unchecked, and many such glasses soften or crystallise below 600 K.", "at_300_k_w_per_m_k": 0.14, "along_x_y_and_z_at_300_k_w_per_m_k": [0.154, 0.123, 0.144], "by_temperature_w_per_m_k": {"100 K": 0.132, "150 K": 0.137, "200 K": 0.139, "250 K": 0.14, "300 K": 0.14, "400 K": 0.141, "500 K": 0.141, "600 K": 0.141}}, "run_times": ["r²SCAN+rVV10 relaxation, perturbation theory and Allen–Feldman sums in our DFT code (100 atoms): 1,275 s on 16 vCPUs (AMD EPYC)."]}